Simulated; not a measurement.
{"formula": "Pt3Te2", "space_group": "C2/c", "property": "Bader charges", "method": {"name": "r²SCAN, with Bader's analysis of the density", "program": "our DFT code", "known_error": "In our tests on over 100 crystals, our DFT code's and VASP's mean charges of an element differed by 0.01 e in the median, and by about 0.3 e at most, in perchlorates, where our DFT code's match a calculation with all the electrons."}, "notes": ["Sites are numbered by element in the order of the structure's list, and are given only where an element's atoms differ by 0.05 e or more.", "A Bader charge is not an oxidation state: in a salt it's usually smaller, and in an alloy it also counts how the atoms share the space.", "Our own script averages the atoms' charges, and gives any maximum of the density on a bond between two like atoms of a non-metal or metalloid to those atoms.", "Electrons between the atoms, as in an electride, count as an atom's unless the density has a maximum there.", "The values leave out spin–orbit coupling."], "caution": "The crystal's structure or ground state is in some doubt; see the notes after the results.", "values": {"mean_charges_e": {"Pt": -0.33, "Te": 0.49}, "charges_of_unlike_sites_e": {"Pt1": -0.36, "Pt2": -0.31}, "mean_basin_volumes_Å3": {"Pt": 19.2, "Te": 21.3}}, "structure": {"cell": {"a": 11.681, "b": 6.782, "c": 5.287, "beta": 106.84}, "sites": [["Pt", "4e", 0, 0.0989, 0.25], ["Pt", "8f", 0.1149, 0.4211, 0.1064], ["Te", "8f", 0.1521, 0.2005, 0.7079]], "relaxed_in": "r²SCAN", "starting_structure": "a calculated one from the Alexandria database"}, "ground_state": {"method": "r²SCAN", "program": "our DFT code", "energy_above_hull_meV_per_atom": 106, "magnetic_order": "none"}, "notes_on_the_results": {"notes": ["The remaining notes are on the crystal's structure and ground state.", "Another structure of this formula, one from Alexandria in space group R32, lies 63 meV per atom below the crystal."]}, "run_times": {"this_property": ["Our DFT code, r²SCAN single point with Bader charges (10 atoms, 480 k-points): 14 s on 16 vCPUs (AMD EPYC)."]}}